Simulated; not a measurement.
{"series": "H₂S splitting across Al–O in amorphous films", "what_changes": "the film", "about": "These values are gathered from the members' own records, and the series may have further members that aren't given here. A pair of members is compared in the methods that have both. The methods disagree on it if two put it in opposite orders, each by more than any stated margin, and it's otherwise too close to tell if one is within that margin. Signs are counted likewise. A percentage is null where the mean size is within the margin. Agreement between methods doesn't show that they're right.", "quantities": [{"quantity": "the lowest energy of reaction, in eV", "methods_and_checks": ["Plane-wave PAW DFT in VASP 6.6.1, at Γ, in periodic amorphous cells with no surface, which a learned potential quenched or annealed and DFT relaxed. The learned potential PET-MAD searched the bonds, and r²SCAN+rVV10 repeated a few. The other methods are single points at its structures. A molecule H–Y splits across a bond M–X, to give M–Y and X–H. It reacts, with no second one to help it, and energies have no zero-point term. A top is a path's highest saddle, and its barrier counts from the lowest minimum found before it, inside the film. A lowest value is among the few bonds that DFT repeated, and a typical one is a mean over about three near the potential's median. Energies over the free gas include the strain of making room in a cell of fixed volume, which a surface would spare, and which can outweigh the bonds' own energies in a dense film or for a large molecule. At a metal, Y usually ends among several cations, of which M is only one and needn't be the nearest, so a film's different bonds can give much the same products. In a silicate X may have no second Si, so that the reaction there cuts no bridge between two Si. These reactions missed our thin check against measurements: the lowest energies of reaction were about 1.1 eV (530%) too low, the measured ones lay between our lowest and typical ones, and one of three orders was wrong. In small molecules all four functionals put such tops about 0.2 eV (15%) under CCSD(T)'s, so their agreement doesn't bound the error. A typical value is also unsure by about 0.2 eV (11 to 27%), from the choice of bonds. In films with a metal, a harder search moved values by up to 0.4 eV (about half their size), and a large molecule's typical ones by far more."], "members": [{"member": "amorphous Al₂O₃", "note": "M and X stay bonded.", "r²SCAN+rVV10": 0.09, "r²SCAN": 0.51, "rev-vdW-DF2": 0.32, "PBE0-D3(BJ)": -0.2}, {"member": "amorphous LaAlO₃", "note": "M and X stay bonded. With the gas taken from the path's start, the film relaxes to a form 0.30 eV over its first, so energies over the bare film may be too high by as much.", "r²SCAN+rVV10": 0.05, "r²SCAN": 0.49, "rev-vdW-DF2": 0.21, "PBE0-D3(BJ)": -0.26}], "agreement": {"margin": 0.1, "all methods": {"on_each_member's_sign": {"agree": 0, "disagree": 2}, "on_each_pair's_order": {"agree": 0, "disagree": 0, "too_close_to_tell": 1}}, "r²SCAN against r²SCAN+rVV10": {"on_each_member's_sign": {"agree": 0, "disagree": 0, "too_close_to_tell": 2}, "on_each_pair's_order": {"agree": 0, "disagree": 0, "too_close_to_tell": 1}, "mean_difference": 0.43, "mean_absolute_difference_as_percent_of_the_mean_size": null, "mean_absolute_difference_in_changes_between_members_as_percent_of_their_mean_size": null}, "rev-vdW-DF2 against r²SCAN+rVV10": {"on_each_member's_sign": {"agree": 0, "disagree": 0, "too_close_to_tell": 2}, "on_each_pair's_order": {"agree": 0, "disagree": 0, "too_close_to_tell": 1}, "mean_difference": 0.195, "mean_absolute_difference_as_percent_of_the_mean_size": null, "mean_absolute_difference_in_changes_between_members_as_percent_of_their_mean_size": null}, "PBE0-D3(BJ) against r²SCAN+rVV10": {"on_each_member's_sign": {"agree": 0, "disagree": 0, "too_close_to_tell": 2}, "on_each_pair's_order": {"agree": 0, "disagree": 0, "too_close_to_tell": 1}, "mean_difference": -0.3, "mean_absolute_difference_as_percent_of_the_mean_size": null, "mean_absolute_difference_in_changes_between_members_as_percent_of_their_mean_size": null}}}, {"quantity": "a typical energy of reaction, in eV", "methods_and_checks": ["Plane-wave PAW DFT in VASP 6.6.1, at Γ, in periodic amorphous cells with no surface, which a learned potential quenched or annealed and DFT relaxed. The learned potential PET-MAD searched the bonds, and r²SCAN+rVV10 repeated a few. The other methods are single points at its structures. A molecule H–Y splits across a bond M–X, to give M–Y and X–H. It reacts, with no second one to help it, and energies have no zero-point term. A top is a path's highest saddle, and its barrier counts from the lowest minimum found before it, inside the film. A lowest value is among the few bonds that DFT repeated, and a typical one is a mean over about three near the potential's median. Energies over the free gas include the strain of making room in a cell of fixed volume, which a surface would spare, and which can outweigh the bonds' own energies in a dense film or for a large molecule. At a metal, Y usually ends among several cations, of which M is only one and needn't be the nearest, so a film's different bonds can give much the same products. In a silicate X may have no second Si, so that the reaction there cuts no bridge between two Si. These reactions missed our thin check against measurements: the lowest energies of reaction were about 1.1 eV (530%) too low, the measured ones lay between our lowest and typical ones, and one of three orders was wrong. In small molecules all four functionals put such tops about 0.2 eV (15%) under CCSD(T)'s, so their agreement doesn't bound the error. A typical value is also unsure by about 0.2 eV (11 to 27%), from the choice of bonds. In films with a metal, a harder search moved values by up to 0.4 eV (about half their size), and a large molecule's typical ones by far more."], "members": [{"member": "amorphous Al₂O₃", "note": "It's over 3 bonds. The potential found a path of this reaction's own at only 15 of 24 random bonds. M and X stay bonded at 3 of them. A doubt at one of them: With the gas taken from the path's start, the film relaxes to a form 0.90 eV over its first, so energies over the bare film may be too high by as much. A doubt at one of them: With the gas taken from the path's start, the film relaxes to a form 0.14 eV over its first, so energies over the bare film may be too high by as much, and the barrier off by as much.", "r²SCAN+rVV10": 3.22, "r²SCAN": 3.65, "rev-vdW-DF2": 3.34, "PBE0-D3(BJ)": 2.82}, {"member": "amorphous LaAlO₃", "note": "It's over 3 bonds. The potential found a path of this reaction's own at only 10 of 24 random bonds. M and X stay bonded at 2 of them. A doubt at one of them: With the gas taken from the path's start, the film relaxes to a form 1.17 eV over its first, so energies over the bare film may be too high by as much. A doubt at one of them: With the gas taken from the path's start, the film relaxes to a form 0.77 eV over its first, so energies over the bare film may be too high by as much.", "r²SCAN+rVV10": 1.96, "r²SCAN": 2.38, "rev-vdW-DF2": 2.02, "PBE0-D3(BJ)": 1.63}], "agreement": {"margin": 0.1, "all methods": {"on_each_member's_sign": {"agree": 2, "disagree": 0}, "on_each_pair's_order": {"agree": 1, "disagree": 0}}, "r²SCAN against r²SCAN+rVV10": {"on_each_member's_sign": {"agree": 2, "disagree": 0}, "on_each_pair's_order": {"agree": 1, "disagree": 0}, "mean_difference": 0.425, "mean_absolute_difference_as_percent_of_the_mean_size": 16.4, "mean_absolute_difference_in_changes_between_members_as_percent_of_their_mean_size": 0.8}, "rev-vdW-DF2 against r²SCAN+rVV10": {"on_each_member's_sign": {"agree": 2, "disagree": 0}, "on_each_pair's_order": {"agree": 1, "disagree": 0}, "mean_difference": 0.09, "mean_absolute_difference_as_percent_of_the_mean_size": 3.5, "mean_absolute_difference_in_changes_between_members_as_percent_of_their_mean_size": 4.8}, "PBE0-D3(BJ) against r²SCAN+rVV10": {"on_each_member's_sign": {"agree": 2, "disagree": 0}, "on_each_pair's_order": {"agree": 1, "disagree": 0}, "mean_difference": -0.365, "mean_absolute_difference_as_percent_of_the_mean_size": 14.1, "mean_absolute_difference_in_changes_between_members_as_percent_of_their_mean_size": 5.6}}}]}